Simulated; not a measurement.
{"property": "hyperfine couplings of a paramagnetic defect, as ESR and ENDOR would see them", "host": "rutile SnO₂", "formula": "SnO2", "defect": "Ni on a site of Sn", "symbol": "Ni_Sn", "charge": 1, "spin_S": "1/2", "method": "Every coupling is calculated by DFT, and not measured, in the plane-wave PAW program VASP 6.6.1 (a patched build), with the tensors as in Szász, Hornos, Marsman and Gali (Phys. Rev. B 88, 075202). Each is under its method's name: the screened hybrid HSE06; DD-PBE0, an unscreened hybrid with a share of 1/ε∞ = 0.243 of exact exchange (with ε∞ from r²SCAN in our DFT code); the meta-GGA r²SCAN; or the GGA PBEsol. With less exact exchange a trapped carrier tends to spread further. The cell has 120 sites, on r²SCAN's lattice from our DFT code, with the Γ point alone, a cutoff of 450 eV and the PAW files Ni_pv, O and Sn_d_GW. The starting structure and the spin came from an earlier search over sites, shapes and spins, in r²SCAN and HSE06 in our DFT code. HSE06 relaxed it at that spin, aiming at forces under 0.05 eV/Å. Each method was then made self-consistent at that one structure and spin, from HSE06's orbitals. The contact term includes VASP's perturbative term for the core's polarisation at Ni and O, which VASP finds with a GGA's potential in every method. It leaves out the frozen core's polarisation at Sn. The calculation is scalar-relativistic, with no spin–orbit coupling, and so has no g shift and no orbital term. It has no vibrations either. Nuclear spins, moments and abundances are from EasySpin's table, after Stone (IAEA INDC(NDS)-0658 and 0650).", "lab_check": "For transition-metal guests' own nuclei, the method missed its check against 28 measured couplings: HSE06's median error in a coupling's size was 39%, with 8 within 30%. DD-PBE0's was 39%, r²SCAN's 51% and PBEsol's 48%. Even the 16 d³ and d⁵ ions of V to Fe, which have little orbital moment, were all too small in size in HSE06, by 30 to 57%. The 5 d⁷ and d⁸ ions of Co, Ni and Cu, whose orbital term is left out, were all too large, by 15 to 216%. For nuclei other than transition-metal guests' own, the method passed its check against 73 measured couplings of 45 centres: HSE06's median error in a coupling's size was 7%, with 65 within 30%. DD-PBE0's was 7%, r²SCAN's 10% and PBEsol's 19%. HSE06's median error in 16 measured quadrupole couplings' sizes was 8%, and 58 of 71 centres had the point group of their source's model. Signs weren't checked, and many of the measured values were read from abstracts or from others' tables. Another 8 measured centres have no finished calculation.", "known_error": "In tests in HSE06 on a few centres, the largest coupling of the atom with the most spin changed by up to 7% in a cell twice as large (5 centres, in SiC, AlN, Si₃N₄ and HfO₂), by up to 3% with a higher cutoff and finer grids (9 centres), and by under 1% when relaxed further (10). In the first two of those tests, weaker couplings changed by up to 11% and 6%. All of those were at the Γ point. For five more centres in smaller cells of InGaZnO₄, In₂O₃ and ZnO, three of them at a mean-value point, the higher cutoff and finer grids changed none by over 4%. In narrower gaps the spin reaches further, and the errors are larger: for Se⁺ in Si, in PBEsol, 512 sites on a mesh changed the nearest Si's coupling by about 20%, and a weaker one by over a factor of two. Each PAW file was tested on a few small radicals or free ions, against all-electron X2C in PySCF in the same functional, with the coupling's operator by our own code. Each isotope below has VASP's error in a for the worst test with s-like spin, and for the worst with pure p or d spin, whose a comes from polarisation alone, where there was such a test. Those errors are percentages of the all-electron HSE06 value, and a positive one lies on the side away from zero. With p or d spin, much of r²SCAN's and PBEsol's difference from HSE06 in a is this error in the core's treatment, so b and the atoms' spins compare the functionals more fairly. The field gradients weren't tested in that way. Quadrupole couplings of B, Zn, Ga, Ge and In may be somewhat off. Searching 47 defects again, with three times the random moves, found a state that was over 0.1 eV lower at 5 of their 154 stable charges (3%), all in oxides.", "definitions": "Couplings are for H = S·A·I, with the state's whole spin S, and include the sign of the isotope's magnetic moment. The isotropic part a is the contact term. The axial part b is half of the dipolar principal value of largest size, so an axial tensor has a + 2b along its axis and a − b across it. At g = 2, 28.0 MHz splits a line by 1 mT. Vzz is the electric field gradient's principal value of largest size, and η is |Vxx − Vyy|/|Vzz|. In the methods other than HSE06, b and Vzz are from the principal values whose axes lie nearest to HSE06's. An atom's spin is the net spin, in electrons, of all the space that is nearer to it than to any other atom, so a vacancy's is shared among its neighbours. The parts by angular momentum are those within its PAW sphere, which misses much of a diffuse orbital and can take in some of a neighbour's. Places are in Å from the defect's middle. They and the axes are in the Cartesian frame of the primitive cell below. A small v is a vacancy.", "notes": ["Another state, with S = 3/2, was relaxed too, and in HSE06 lies 0.29 eV above this one."], "structure_in_HSE06": {"in_words": "One Ni lies on a 6-fold site of Sn, with 6 O at 1.85 to 1.93 Å.", "atoms_as_element_x_y_z_spin": ["Ni 0.00 0.00 0.00 -0.02", "O 1.31 1.30 0.00 -0.01", "O 0.82 -0.93 1.46 0.02", "O 0.81 -0.93 -1.46 0.02", "O -0.93 0.82 1.46 0.02", "O -0.93 0.82 -1.46 0.02", "O -1.37 -1.37 0.00 0.92"]}, "spin_on_all_atoms_by_element": {"HSE06": {"Ni": -0.02, "O": 1.04, "Sn": -0.01}, "DD-PBE0": {"Ni": -0.02, "O": 1.03, "Sn": -0.01}, "r²SCAN": {"Ni": -0.01, "O": 1.04, "Sn": -0.03}, "PBEsol": {"Ni": 0.01, "O": 1.02, "Sn": -0.03}}, "isotopes": {"⁶¹Ni": {"I": "3/2", "γ/2π_MHz/T": -3.811, "Q_barn": 0.162, "natural_abundance_percent": 1.1399, "tests_on_radicals": {"with pure d spin": {"all_electron_a_in_HSE06_MHz": 123, "VASP's_error_percent": {"HSE06": -24, "r²SCAN": -6, "PBEsol": -15}}, "VASP's_error_in_b_in_HSE06_percent": 5}}, "¹⁷O": {"I": "5/2", "γ/2π_MHz/T": -5.774, "Q_barn": -0.0256, "natural_abundance_percent": 0.038, "tests_on_radicals": {"with s-like spin": {"all_electron_a_in_HSE06_MHz": -275, "VASP's_error_percent": {"HSE06": 3, "r²SCAN": 15, "PBEsol": 6}}, "with pure p spin": {"all_electron_a_in_HSE06_MHz": -58.8, "VASP's_error_percent": {"HSE06": 5, "r²SCAN": 69, "PBEsol": 19}}, "VASP's_error_in_b_in_HSE06_percent": 2}}, "¹¹⁹Sn": {"I": "1/2", "γ/2π_MHz/T": -15.966, "natural_abundance_percent": 8.59, "tests_on_radicals": {"with s-like spin": {"all_electron_a_in_HSE06_MHz": -4108, "VASP's_error_percent": {"HSE06": -2, "r²SCAN": -3, "PBEsol": 4}}, "with pure p spin": {"all_electron_a_in_HSE06_MHz": -1134, "VASP's_error_percent": {"HSE06": -9, "r²SCAN": -22, "PBEsol": 8}}, "VASP's_error_in_b_in_HSE06_percent": 0}}}, "about_the_shells": "No symmetry was imposed on the runs. The approximate point group has those of the crystal's operations that keep the nearby atoms within 0.07 Å (0.2 Å in a flexible network, if its bonds match), and the main spins and their couplings within 15%, in HSE06 or on a mesh if one was run. Spins and tensors are averaged over it, since the supercell and its k-point often have less symmetry than the defect. Where they split like nuclei by more than that, the group found is too low. A shell is the nuclei of one element that lie about as far from the defect's middle and whose principal values match within about 5% of the largest, by symmetry or by chance. Its values are their mean, and its place, neighbours and axis are those of one of them. Only the defect's own atoms, those with the most spin and the most strongly coupled are given, and none that lies nearly as close to the defect's image in the next cell. The values are for one frozen structure, whose spin can be gathered on fewer atoms than ESR finds. A real centre that hops or tunnels between like distortions shows their average, and one on another of the host's sites may differ.", "approximate_point_group": "C2v", "shells": [{"nucleus": "⁶¹Ni", "count": 1, "role": "the defect's own", "place_Å": "0.00 0.00 0.00", "from_the_nearest_atom_with_the_most_spin_Å": 1.93, "neighbours": "6 O at 1.85 to 1.93 Å", "spin_on_each_atom": {"HSE06": -0.024, "DD-PBE0": -0.02, "r²SCAN": -0.012, "PBEsol": 0.005}, "spin_in_its_sphere_in_HSE06": {"s": -0.002, "p": -0.005, "d": -0.018}, "isotropic_a_MHz": {"HSE06": 14.7, "DD-PBE0": 14.4, "r²SCAN": 13.6, "PBEsol": 9.3}, "core's_part_of_a_in_HSE06_MHz": -2.04, "axial_b_MHz": {"HSE06": 1.65, "DD-PBE0": 1.72, "r²SCAN": 1.57, "PBEsol": 2.35}, "principal_values_in_HSE06_MHz": [18.0, 13.2, 12.9], "axis_of_b_in_HSE06": "0.00 0.00 1.00", "quadrupole_coupling_eQVzz/h_MHz": {"HSE06": -10.1, "DD-PBE0": -10.1, "r²SCAN": -3.88, "PBEsol": -1.6}, "η_in_HSE06": 0.7}, {"nucleus": "¹⁷O", "count": 1, "role": "the one with the most spin in HSE06", "place_Å": "-1.37 -1.37 0.00", "neighbours": "1 Ni at 1.93 Å and 2 Sn at 2.30 Å", "spin_on_each_atom": {"HSE06": 0.916, "DD-PBE0": 0.912, "r²SCAN": 0.67, "PBEsol": 0.424}, "spin_in_its_sphere_in_HSE06": {"s": 0.014, "p": 0.734}, "isotropic_a_MHz": {"HSE06": -60.4, "DD-PBE0": -58.8, "r²SCAN": -81.1, "PBEsol": -17.3}, "core's_part_of_a_in_HSE06_MHz": 119, "axial_b_MHz": {"HSE06": -132, "DD-PBE0": -132, "r²SCAN": -97.2, "PBEsol": -59.2}, "principal_values_in_HSE06_MHz": [-325, 76.6, 66.8], "axis_of_b_in_HSE06": "0.71 -0.71 0.00", "quadrupole_coupling_eQVzz/h_MHz": {"HSE06": -12.1, "DD-PBE0": -12.0, "r²SCAN": -6.05, "PBEsol": 0.43}, "η_in_HSE06": 0.58}, {"nucleus": "¹¹⁹Sn", "count": 2, "place_Å": "-2.50 -2.49 -1.66", "from_the_nearest_atom_with_the_most_spin_Å": 2.3, "neighbours": "6 O at 2.02 to 2.30 Å", "spin_on_each_atom": {"HSE06": -0.006, "DD-PBE0": -0.005, "r²SCAN": -0.006, "PBEsol": -0.004}, "spin_in_its_sphere_in_HSE06": {"s": -0.002, "p": -0.005, "d": -0.002}, "isotropic_a_MHz": {"HSE06": 71.9, "DD-PBE0": 71.8, "r²SCAN": 85.2, "PBEsol": 92.0}, "axial_b_MHz": {"HSE06": 4.92, "DD-PBE0": 4.83, "r²SCAN": 4.66, "PBEsol": 2.99}, "principal_values_in_HSE06_MHz": [81.7, 68.9, 65.0], "axis_of_b_in_HSE06": "0.55 0.55 0.63"}, {"nucleus": "¹¹⁹Sn", "count": 2, "place_Å": "-0.08 -0.08 3.14", "from_the_nearest_atom_with_the_most_spin_Å": 3.63, "neighbours": "6 O at 2.05 to 2.09 Å", "spin_on_each_atom": {"HSE06": -0.001, "DD-PBE0": -0.001, "r²SCAN": -0.001, "PBEsol": -0.001}, "spin_in_its_sphere_in_HSE06": {"s": -0.001}, "isotropic_a_MHz": {"HSE06": 23.3, "DD-PBE0": 22.0, "r²SCAN": 33.9, "PBEsol": 32.7}, "axial_b_MHz": {"HSE06": -0.4, "DD-PBE0": -0.38, "r²SCAN": -0.36, "PBEsol": -0.24}, "principal_values_in_HSE06_MHz": [24.1, 23.4, 22.5]}, {"nucleus": "¹⁷O", "count": 4, "place_Å": "0.82 -0.93 1.46", "from_the_nearest_atom_with_the_most_spin_Å": 2.66, "neighbours": "1 Ni at 1.91 Å and 2 Sn at 2.09 to 2.11 Å", "spin_on_each_atom": {"HSE06": 0.022, "DD-PBE0": 0.022, "r²SCAN": 0.04, "PBEsol": 0.041}, "spin_in_its_sphere_in_HSE06": {"s": 0.001, "p": 0.021}, "isotropic_a_MHz": {"HSE06": -2.84, "DD-PBE0": -3.0, "r²SCAN": -4.21, "PBEsol": -1.41}, "core's_part_of_a_in_HSE06_MHz": 3.46, "axial_b_MHz": {"HSE06": -4.94, "DD-PBE0": -5.06, "r²SCAN": -7.17, "PBEsol": -6.78}, "principal_values_in_HSE06_MHz": [-12.7, 2.66, 1.55], "axis_of_b_in_HSE06": "0.76 0.28 0.58", "quadrupole_coupling_eQVzz/h_MHz": {"HSE06": 8.89, "DD-PBE0": 8.87, "r²SCAN": 8.15, "PBEsol": 8.22}, "η_in_HSE06": 0.79}, {"nucleus": "¹¹⁹Sn", "count": 4, "place_Å": "2.29 -2.43 1.58", "from_the_nearest_atom_with_the_most_spin_Å": 4.13, "neighbours": "6 O at 2.05 to 2.11 Å", "spin_on_each_atom": {"HSE06": 0.0, "DD-PBE0": 0.0, "r²SCAN": -0.001, "PBEsol": -0.001}, "isotropic_a_MHz": {"HSE06": 10.5, "DD-PBE0": 9.9, "r²SCAN": 17.3, "PBEsol": 18.5}, "axial_b_MHz": {"HSE06": -0.36, "DD-PBE0": -0.35, "r²SCAN": -0.35, "PBEsol": -0.27}, "principal_values_in_HSE06_MHz": [10.9, 10.7, 9.72], "axis_of_b_in_HSE06": "0.85 -0.12 0.51"}, {"nucleus": "¹¹⁹Sn", "count": 4, "place_Å": "-0.09 -4.83 3.20", "from_the_nearest_atom_with_the_most_spin_Å": 4.89, "neighbours": "6 O at 2.06 to 2.09 Å", "spin_on_each_atom": {"HSE06": 0.0, "DD-PBE0": 0.0, "r²SCAN": 0.0, "PBEsol": -0.001}, "isotropic_a_MHz": {"HSE06": 9.85, "DD-PBE0": 9.03, "r²SCAN": 17.5, "PBEsol": 17.0}, "axial_b_MHz": {"HSE06": -0.52, "DD-PBE0": -0.55, "r²SCAN": -0.31, "PBEsol": -0.18}, "principal_values_in_HSE06_MHz": [10.4, 10.3, 8.81], "axis_of_b_in_HSE06": "0.39 -0.63 0.67"}, {"nucleus": "¹⁷O", "count": 1, "place_Å": "1.31 1.30 0.00", "from_the_nearest_atom_with_the_most_spin_Å": 3.78, "neighbours": "1 Ni at 1.85 Å and 2 Sn at 2.11 Å", "spin_on_each_atom": {"HSE06": -0.009, "DD-PBE0": -0.01, "r²SCAN": 0.035, "PBEsol": 0.07}, "spin_in_its_sphere_in_HSE06": {"s": -0.001, "p": -0.007}, "isotropic_a_MHz": {"HSE06": 4.88, "DD-PBE0": 4.86, "r²SCAN": 0.22, "PBEsol": 0.0}, "core's_part_of_a_in_HSE06_MHz": -1.09, "axial_b_MHz": {"HSE06": 2.59, "DD-PBE0": 2.8, "r²SCAN": 5.39, "PBEsol": 7.05}, "principal_values_in_HSE06_MHz": [10.1, 3.73, 0.84], "axis_of_b_in_HSE06": "0.71 0.71 0.00", "quadrupole_coupling_eQVzz/h_MHz": {"HSE06": 9.72, "DD-PBE0": 9.71, "r²SCAN": 8.16, "PBEsol": 7.23}, "η_in_HSE06": 0.95}], "agreement_between_methods": {"about": "Each is against HSE06. The overlap is 1 − Σ|s − s′|/Σ(|s| + |s′|) over all atoms, and is 1 where their spins are the same. The counts and the mean are over the shells above that have a principal value of 5 MHz or more in HSE06, and the mean is of the changes' sizes, in the principal value whose axis lies nearest to that of HSE06's largest. DD-PBE0 has nearly HSE06's share of exact exchange in this host, so their agreement is little test.", "DD-PBE0": {"overlap_of_the_atoms'_spins": 1.0, "shells_with_the_same_sign_of_a": "8 of 8", "same_strongest_shell": true, "mean_change_in_the_largest_principal_value_percent": 3}, "r²SCAN": {"overlap_of_the_atoms'_spins": 0.76, "shells_with_the_same_sign_of_a": "8 of 8", "same_strongest_shell": true, "mean_change_in_the_largest_principal_value_percent": 34}, "PBEsol": {"overlap_of_the_atoms'_spins": 0.53, "shells_with_the_same_sign_of_a": "7 of 8", "same_strongest_shell": true, "mean_change_in_the_largest_principal_value_percent": 42}}, "host_crystal": {"space_group": "P4_2/mnm", "primitive_cell_Å": ["0.0000 0.0000 3.2007", "4.7596 0.0000 0.0000", "0.0000 4.7596 0.0000"], "supercell_matrix": [[-2, 2, -1], [2, -1, -2], [-2, -2, 1]], "nearest_image_Å": 12.4}, "run_times": ["a rough start in PBEsol or PBEsol+U, an HSE06 relaxation, and the couplings in HSE06 and then in the three other methods, in VASP (120 atoms): 12,840 s on 16 vCPUs (AMD EPYC).", "a rough start in PBEsol or PBEsol+U and an HSE06 relaxation of the other state, in VASP (120 atoms): 7,203 s on 16 vCPUs (AMD EPYC)."]}